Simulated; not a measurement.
{"material": "amorphous SiO₂/largely crystalline HfO₂ with an oxide layer of 75% Nb and 25% Dy", "family": "dipole layers between amorphous silica and largely crystalline hafnia", "design": {"dopant": "Dy", "codopant": "Nb", "share": 75}, "added_cations_1e14_per_cm2": {"Dy": 1.81, "Nb": 5.44}, "method": "Learned potentials made this structure. NEP89 quenched the two films, and PET-MAD relaxed them, and then, with every mass set to 25 u, melted the middle of the stack at 5000 K, held it at 3200 K for 4.5 ps, cooled it to 1400 K in 9 ps and then to 100 K, and relaxed it. r²SCAN in our DFT code at 500 eV (PAW, Γ point, dipole correction) then relaxed it for up to 12 steps, towards 0.12 eV/Å. Atoms tagged 0 stayed where the potentials put them, and those tagged 2 moved as one body. The undoped stacks' and crystalline oxides' values were calculated beforehand in our DFT code, with the same PAW files. A threshold shift is the vacuum step of a blank, which is the same stack with a layer of HfO₂, less this stack's. The learned potential is poor for open 4f shells, so it melted Y in place of Dy, and only the DFT relaxation tells the two apart. There Dy is trivalent, with its 4f electrons held in the core, so their levels are left out of the gap.", "check_against_measurements": "This method missed its check: for six elements, differences between mean shifts were 0.32 V off, where 0.25 was allowed and predicting no change gives 0.44. That supports a large change's direction, and not its size. The other quantities are unchecked. Measured with Dy alone, in other stacks: about −0.25 V from a 1 nm cap, of which an unknown share reached the interface (Van Elshocht et al., Journal of Vacuum Science and Technology B 27, 209, 2009). No measured shift was compared for Nb.", "limits": "There is no silicon channel, gate metal or fixed charge, and the layer was put at the interface by hand. The potentials have no explicit long-range electrostatics. PET-MAD's energies favour large dipoles more than r²SCAN's do, so it probably exaggerates differences between layers. The slab's free faces can set its gap. The melt's height is fixed by an assumed volume for each oxide, which the added thickness mostly repeats.", "note": "This is one small glass. Its step scatters from glass to glass by 0.6 to 1.2 V, depending on the layer, so only the mean of many is a prediction. A state's shares are as our DFT code divides it among the atoms, and another division would give other shares.", "caution": "Some of these results are doubtful; see the notes after them.", "zero_of_the_shifts": "The blank only adds HfO₂ to HfO₂, which should shift nothing, yet its vacuum step lies 0.26 ± 0.05 V from that of the stack with no layer, for an unknown cause. So the zero of these shifts is unsure by about that much, and those from the blank were mostly more negative than the measured ones. This layer's mean shift is negative from the blank and positive from the stack with no layer, so the calculation doesn't show which way it moves a threshold.", "threshold_shift_of_all_cells_V": {"mean": -0.151, "standard_error": 0.07, "cells": 128, "mean_from_the_stack_with_no_layer": 0.113}, "r2SCAN": {"vacuum_step_hafnia_less_silica_eV": -2.259, "slab_gap_eV": 2.889, "highest_filled_state_shares": {"O": 0.95, "Si": 0.04, "Hf": 0.0, "Dy": 0.01, "Nb": 0.0}, "lowest_empty_state_shares": {"O": 0.32, "Si": 0.0, "Hf": 0.06, "Dy": 0.0, "Nb": 0.61}, "threshold_shift_V": 0.71, "largest_force_left_eV_per_angstrom": 0.584, "dopants": {"Dy": {"effective_coordination_number": 4.63, "oxygen_bond_angstrom": 2.181, "share_of_its_oxygens_on_Si": 0.7, "share_of_its_oxygens_on_Hf": 0.0}, "Nb": {"effective_coordination_number": 4.76, "oxygen_bond_angstrom": 1.917, "share_of_its_oxygens_on_Si": 0.37, "share_of_its_oxygens_on_Hf": 0.48}}, "Si_O_Si_bridges": 40, "oxygens_on_one_Si": 16, "O_O_bonds": 0}, "structure_from_the_learned_potentials": {"cell_angstrom": [10.5, 10.5, 30.0], "elements": "O O Si O O O O O O O Si O O O Si Si O O Si Si O O Si Si O O Si O Si Si O Si Si Si Si Si O Si Si O Si O Si O O O O O Si O O O O O O Si O O O O O O O Si O O Si O O O O O Hf O O Hf O O O O O Hf Hf Hf O Hf O O O O Hf O O O Hf O O Hf Hf O O O O O O O Hf O O O Hf Hf Hf O O O O O O O O Hf O O O Hf Hf Hf O Hf O Hf O O Hf O O O O Hf Hf Hf O O O O O Dy Nb O Nb O O O Nb Nb Dy O O O O Nb O O O O O O O Nb", "tags": "01011101001011010000100101111100011100000000010100001111011111011111100021121221221111222221221111221121121221112112212122112112122221121122122111111111111111111111111111", "positions_angstrom": [[8.918, 8.432, 8.584], [3.121, 0.731, 12.242], [9.775, 1.052, 7.35], [7.742, 9.918, 10.362], [7.141, 7.483, 18.84], [5.557, 0.608, 11.248], [4.837, 8.443, 8.182], [6.539, 3.714, 15.697], [6.283, 1.078, 8.798], [0.777, 1.049, 6.763], [7.676, 6.175, 12.092], [5.702, 6.305, 5.754], [10.116, 8.706, 10.93], [4.726, 6.31, 10.107], [7.134, 6.383, 6.626], [2.288, 0.174, 13.516], [3.78, 4.45, 5.499], [2.109, 9.531, 5.638], [1.842, 8.138, 6.479], [5.511, 2.351, 8.152], [9.249, 9.839, 13.107], [2.535, 3.349, 7.452], [4.111, 5.93, 6.149], [8.564, 3.463, 10.646], [6.579, 3.515, 7.929], [1.389, 9.388, 13.025], [0.29, 1.644, 10.214], [8.52, 8.156, 15.605], [0.015, 9.713, 12.145], [8.672, 8.57, 10.188], [4.159, 5.885, 7.773], [8.142, 3.76, 7.651], [2.794, 3.078, 9.021], [0.434, 10.41, 17.028], [3.281, 4.02, 13.573], [1.853, 7.733, 16.021], [8.94, 2.442, 7.051], [2.239, 0.499, 6.336], [9.228, 8.556, 6.993], [8.087, 7.658, 6.224], [5.133, 6.892, 8.616], [8.111, 5.044, 6.626], [3.501, 2.99, 6.188], [4.367, 2.756, 9.221], [4.866, 2.257, 6.678], [10.085, 2.945, 10.893], [2.849, 6.98, 5.83], [3.859, 4.521, 12.146], [3.508, 9.333, 8.511], [3.264, 0.193, 7.617], [6.653, 6.576, 8.168], [2.259, 8.384, 8.048], [7.976, 7.265, 10.895], [1.723, 3.614, 13.811], [1.977, 6.591, 17.175], [4.202, 10.249, 11.481], [0.204, 7.961, 6.536], [2.624, 4.513, 9.83], [7.629, 2.132, 10.759], [8.041, 4.65, 11.6], [4.506, 9.01, 12.418], [0.42, 0.595, 11.401], [8.663, 4.085, 9.162], [6.848, 0.775, 10.306], [3.558, 9.793, 10.041], [1.393, 9.16, 16.607], [3.408, 5.518, 10.833], [1.751, 2.028, 9.628], [3.642, 2.266, 19.352], [9.102, 10.183, 6.741], [2.8, 1.732, 5.405], [9.939, 0.973, 8.97], [10.382, 8.089, 24.168], [5.049, 10.493, 20.873], [8.092, 2.052, 17.522], [6.882, 2.841, 24.17], [5.127, 4.916, 20.741], [1.635, 4.134, 24.542], [3.382, 1.366, 22.781], [8.774, 7.901, 20.636], [10.38, 9.34, 22.584], [3.382, 2.84, 24.168], [5.07, 0.811, 18.947], [10.418, 9.097, 20.416], [6.948, 10.322, 18.981], [8.818, 6.379, 19.126], [8.632, 1.695, 24.595], [3.382, 6.617, 22.783], [6.883, 6.616, 22.782], [8.63, 9.384, 24.542], [8.632, 5.504, 23.07], [1.645, 2.741, 20.771], [10.383, 6.618, 22.779], [1.631, 1.693, 24.593], [1.719, 1.289, 19.284], [3.543, 5.191, 14.734], [5.988, 9.041, 14.952], [10.366, 3.721, 20.514], [3.382, 8.09, 24.17], [5.131, 1.694, 24.594], [1.569, 10.498, 20.917], [1.542, 7.912, 20.723], [10.381, 1.367, 22.782], [3.397, 10.492, 14.719], [8.616, 5.306, 20.898], [5.132, 6.944, 24.594], [5.199, 7.109, 18.582], [6.881, 9.339, 22.586], [10.381, 4.091, 22.588], [8.732, 10.445, 20.881], [7.029, 8.977, 20.472], [8.362, 1.367, 19.344], [6.883, 8.089, 24.169], [4.924, 8.745, 17.597], [1.686, 5.306, 20.925], [5.128, 4.134, 24.543], [8.628, 4.136, 24.544], [1.559, 3.98, 16.46], [6.882, 1.367, 22.783], [3.222, 10.292, 18.963], [8.634, 6.943, 24.595], [5.132, 0.253, 23.07], [1.333, 1.31, 17.051], [8.55, 2.765, 20.82], [3.382, 4.09, 22.584], [3.291, 3.938, 20.442], [6.953, 4.01, 20.436], [1.63, 0.254, 23.067], [10.494, 7.571, 18.807], [5.132, 5.504, 23.07], [5.131, 9.384, 24.543], [8.63, 0.255, 23.069], [6.881, 4.089, 22.586], [5.244, 7.994, 20.536], [3.387, 9.013, 20.523], [1.63, 9.384, 24.54], [10.315, 2.173, 19.203], [2.802, 4.859, 18.734], [3.382, 9.338, 22.585], [10.382, 2.84, 24.17], [8.175, 3.802, 16.741], [1.631, 5.504, 23.07], [1.63, 6.944, 24.595], [6.368, 2.281, 19.617], [9.626, 0.111, 16.193], [3.283, 7.355, 19.249], [1.194, 1.134, 14.246], [8.097, 10.153, 14.778], [5.41, 2.251, 15.377], [2.735, 6.68, 11.675], [1.552, 6.466, 19.245], [3.34, 7.93, 15.356], [4.226, 2.754, 14.021], [9.038, 5.7, 16.616], [9.4, 6.744, 15.07], [0.882, 2.682, 15.323], [4.279, 7.099, 13.164], [0.17, 10.226, 18.678], [6.599, 1.24, 14.509], [4.079, 3.185, 16.734], [7.603, 4.692, 18.609], [4.559, 9.487, 15.86], [5.09, 0.759, 16.776], [0.749, 7.159, 14.977], [0.001, 5.088, 19.032], [8.781, 6.33, 13.365], [4.913, 5.754, 17.213], [9.615, 3.159, 15.385], [6.246, 6.359, 12.743], [3.34, 4.811, 16.707]]}, "structure_after_r2SCAN": {"cell_angstrom": [10.5, 10.5, 30.0], "elements": "O O Si O O O O O O O Si O O O Si Si O O Si Si O O Si Si O O Si O Si Si O Si Si Si Si Si O Si Si O Si O Si O O O O O Si O O O O O O Si O O O O O O O Si O O Si O O O O O Hf O O Hf O O O O O Hf Hf Hf O Hf O O O O Hf O O O Hf O O Hf Hf O O O O O O O Hf O O O Hf Hf Hf O O O O O O O O Hf O O O Hf Hf Hf O Hf O Hf O O Hf O O O O Hf Hf Hf O O O O O Dy Nb O Nb O O O Nb Nb Dy O O O O Nb O O O O O O O Nb", "tags": "01011101001011010000100101111100011100000000010100001111011111011111100021121221221111222221221111221121121221112112212122112112122221121122122111111111111111111111111111", "positions_angstrom": [[8.918, 8.432, 8.584], [3.196, 0.962, 12.054], [9.775, 1.052, 7.35], [7.863, 9.974, 10.399], [7.677, 7.873, 18.38], [5.656, 0.645, 11.227], [4.837, 8.443, 8.182], [7.134, 4.316, 15.139], [6.283, 1.078, 8.798], [0.777, 1.049, 6.763], [7.793, 6.221, 12.08], [5.702, 6.305, 5.754], [10.257, 8.688, 10.819], [4.708, 6.393, 10.108], [7.134, 6.383, 6.626], [2.424, 0.334, 13.333], [3.78, 4.45, 5.499], [2.109, 9.531, 5.638], [1.842, 8.138, 6.479], [5.511, 2.351, 8.152], [9.724, 9.3, 13.281], [2.535, 3.349, 7.452], [4.111, 5.93, 6.149], [8.622, 3.494, 10.65], [6.579, 3.515, 7.929], [1.728, 9.449, 12.779], [0.295, 1.631, 10.215], [8.691, 8.539, 15.55], [0.264, 9.585, 12.066], [8.753, 8.6, 10.173], [4.159, 5.885, 7.773], [8.142, 3.76, 7.651], [2.794, 3.078, 9.021], [0.911, 10.634, 16.732], [3.77, 4.026, 13.318], [2.249, 7.937, 15.619], [8.94, 2.442, 7.051], [2.239, 0.499, 6.336], [9.228, 8.556, 6.993], [8.087, 7.658, 6.224], [5.133, 6.892, 8.616], [8.111, 5.044, 6.626], [3.501, 2.99, 6.188], [4.367, 2.756, 9.221], [4.866, 2.257, 6.678], [10.139, 2.962, 10.875], [2.849, 6.98, 5.83], [4.174, 4.49, 11.842], [3.508, 9.333, 8.511], [3.264, 0.193, 7.617], [6.653, 6.576, 8.168], [2.259, 8.384, 8.048], [8.068, 7.313, 10.886], [2.261, 3.493, 13.553], [2.414, 6.79, 16.756], [4.257, 10.378, 11.408], [0.204, 7.961, 6.536], [2.581, 4.524, 9.77], [7.683, 2.168, 10.757], [8.152, 4.69, 11.619], [4.483, 9.193, 12.437], [0.283, 0.593, 11.452], [8.663, 4.085, 9.162], [6.931, 0.814, 10.277], [3.589, 9.813, 10.031], [1.712, 9.345, 16.203], [3.424, 5.493, 10.742], [1.771, 1.997, 9.643], [4.159, 2.576, 18.943], [9.102, 10.183, 6.741], [2.8, 1.732, 5.405], [9.939, 0.973, 8.97], [10.936, 8.42, 23.696], [5.616, 10.82, 20.378], [8.275, 2.538, 17.026], [7.436, 3.172, 23.699], [5.662, 5.239, 20.324], [2.189, 4.466, 24.071], [3.936, 1.697, 22.309], [9.285, 8.234, 20.197], [10.935, 9.672, 22.113], [3.936, 3.171, 23.697], [5.611, 1.183, 18.421], [10.95, 9.379, 20.023], [7.477, 10.673, 18.459], [9.346, 6.741, 18.642], [9.186, 2.027, 24.123], [3.936, 6.948, 22.311], [7.437, 6.947, 22.311], [9.185, 9.716, 24.071], [9.187, 5.835, 22.598], [2.143, 3.084, 20.298], [10.937, 6.95, 22.307], [2.185, 2.025, 24.121], [2.26, 1.605, 18.868], [3.931, 5.285, 14.388], [6.45, 9.632, 14.367], [10.873, 4.049, 20.014], [3.936, 8.421, 23.698], [5.686, 2.025, 24.122], [2.165, 10.827, 20.489], [2.12, 8.231, 20.3], [10.936, 1.698, 22.31], [3.535, 10.791, 14.532], [9.168, 5.625, 20.433], [5.687, 7.275, 24.123], [5.742, 7.52, 18.032], [7.435, 9.671, 22.114], [10.935, 4.422, 22.116], [9.255, 10.8, 20.384], [7.557, 9.346, 19.974], [8.886, 1.711, 18.752], [7.438, 8.42, 23.698], [5.487, 9.133, 17.024], [2.248, 5.64, 20.467], [5.682, 4.466, 24.071], [9.183, 4.467, 24.073], [2.259, 4.008, 16.189], [7.436, 1.698, 22.311], [3.785, 10.632, 18.468], [9.189, 7.275, 24.123], [5.686, 0.585, 22.598], [1.873, 1.474, 16.665], [9.081, 3.081, 20.266], [3.936, 4.421, 22.113], [3.841, 4.245, 20.015], [7.48, 4.34, 19.971], [2.185, 0.585, 22.596], [11.043, 7.91, 18.409], [5.686, 5.835, 22.598], [5.686, 9.715, 24.071], [9.185, 0.586, 22.598], [7.436, 4.42, 22.115], [5.767, 8.334, 20.023], [3.937, 9.367, 20.033], [2.184, 9.716, 24.069], [10.835, 2.518, 18.637], [3.427, 5.214, 18.336], [3.936, 9.67, 22.114], [10.936, 3.171, 23.699], [8.672, 4.312, 16.299], [2.185, 5.836, 22.598], [2.185, 7.275, 24.123], [6.861, 2.612, 19.209], [9.951, 0.46, 16.229], [3.8, 7.783, 18.674], [1.212, 1.159, 14.047], [8.585, 10.501, 14.638], [6.196, 2.673, 15.052], [2.706, 6.554, 11.666], [2.11, 6.812, 18.811], [3.744, 8.182, 14.989], [4.843, 2.889, 13.786], [9.567, 6.195, 16.3], [9.701, 7.337, 14.741], [1.345, 2.812, 15.095], [4.371, 7.158, 12.909], [0.803, 10.506, 18.372], [7.429, 1.76, 14.143], [4.964, 3.565, 16.543], [8.067, 5.101, 18.174], [4.992, 9.835, 15.314], [5.645, 1.09, 16.246], [1.117, 7.389, 14.6], [0.546, 5.424, 18.575], [8.904, 6.455, 13.31], [5.389, 6.231, 16.632], [10.171, 3.506, 15.169], [6.35, 6.424, 12.68], [3.938, 5.028, 16.378]]}, "notes_on_the_results": {"known_limit": "Where our DFT code holds a lanthanide's 4f shell in the core, it uses pslibrary's PAW files with an added f projector. That projector was set by agreement with VASP, so a repeat in VASP isn't wholly independent. "}, "run_times": ["melt and quench of 2 cells with the learned potential PET-MAD, 64 runs (170 atoms): 2,602 to 6,623 s each on 4 vCPUs (AMD EPYC, Intel Xeon).", "r²SCAN relaxation in our DFT code, 128 runs (170 atoms): 112 to 731 s each on 16 vCPUs (AMD EPYC, Intel Xeon).", "HSE06 single point in our DFT code, 4 runs (170 atoms): 587 to 910 s each on 16 vCPUs (AMD EPYC, Intel Xeon)."]}